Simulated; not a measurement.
{"formula": "Zr5Sb3S", "space_group": "P6_3/mcm", "property": "dilute substitutional solute", "of": {"solute": "Sn"}, "method": {"name": "r²SCAN supercell, relaxed in a fixed cell and corrected for its strain", "program": "dft", "known_error": "In pure non-magnetic metals, plain r²SCAN missed 22 measured heats of solution by 0.13 eV on average and up to 0.5, 32 changes of volume by 0.6 Å³ and up to 3.8, with transition metals' the worst, and 18 bindings with a vacancy by 0.07 eV and up to 0.2, and all three heats at saturation were 0.3 to 0.7 eV too high; no compound was checked."}, "notes": ["One atom of Sn took the place of one of Sb or S or Zr in a supercell of 54 atoms that repeats every 10.4 Å, and the atoms were relaxed in the fixed cell. Each of four unlike sites was calculated.", "An element's sites are numbered in the order in which the structure lists them.", "The values leave out spin–orbit coupling."], "structure": {"cell": {"a": 8.463, "c": 6.089}, "sites": [["Zr", "4d", "1/3", "2/3", 0], ["Zr", "6g", 0.2507, 0, 0.25], ["Sb", "6g", 0.6022, 0, 0.25], ["S", "2b", 0, 0, 0]], "relaxed_in": "r²SCAN", "starting_structure": "a calculated one from the Materials Project"}, "values": {"replaces": "Sb", "heat_of_solution_from_its_element_eV": -0.76, "chemical_potential_of_the_replaced_atom_for_that_heat_from_its_element_eV": -0.97, "heat_of_solution_at_saturation_eV": -0.03, "change_of_volume_Å3_per_solute_atom": 0.5}, "ground_state": {"method": "r²SCAN", "program": "dft", "energy_above_hull_meV_per_atom": 0, "magnetic_order": "none"}, "notes_on_the_results": {"notes": ["Its heat of solution on Sb is −0.76 eV, counted from grey Sn (space group Fd-3m), so dissolving it gives off heat. That is for the growth of the host that favours the solute most, with a chemical potential, counted from the element at 0 K, of −0.97 eV for Sb, in equilibrium with solid ZrS (structure by analogy) and solid Zr₁₀Sb₇ from our own calculations. The heat would be 0.90 eV on S, 1.92 eV on Zr1 and 2.52 eV on Zr2, in the growth that favours each. So those differences needn't be site preferences. The Sn prefers the site of Sb to that of S by 1.66 eV where the host is grown poorest in Sb or S, and the site of Sb to that of S by 1.58 eV where it is poorest in Zr. At saturation the heat on Sb is −0.03 eV, with chemical potentials, counted from the elements at 0 K, of −0.74 eV for Sn and −0.97 eV for Sb, in equilibrium with solid Zr₅Sn₃S from the Materials Project. With little or no cost even then, it may dissolve far beyond the dilute limit, or form a compound that isn't listed. r²SCAN puts grey tin about 0.1 eV too low beside the metal, which raises a heat that is counted from it.", "With the Sn on Sb, relaxing moves the nearest atoms: 9 Zr by 0.01 Å outwards on average; 2 Sb by 0.04 Å inwards. The Sn stays on the site, and as nearest neighbours has 9 Zr at 2.96 to 3.28 Å and 2 Sb at 3.45 Å. By the cell's stress and the host's bulk modulus, each atom of Sn would swell the crystal by 0.5 Å³, or 3% of a mean atom's volume. This state has no moments, and no run started with one on the solute.", "On S the Sn would change the volume by +12.9 Å³, and has 6 Zr at 2.81 Å and 2 S at 3.05 Å. On Zr1 it would change the volume by +7.8 Å³, and has 8 Zr at 2.89 to 3.60 Å and 6 Sb at 3.10 Å. On Zr2 it would change the volume by +11.7 Å³, and has 5 Sb at 2.81 to 3.28 Å, 2 S at 2.99 to 3.04 Å and 2 Zr at 3.34 Å.", "No site between the atoms was calculated. Each cell was relaxed again after the Sn had been pushed 0.3 Å off its place, so that no symmetry could hold it. That gained no more than 0.02 eV. A lower form may still have been missed. Zero-point motion and the entropy of vibrations are left out."]}, "run_times": {"this_property": ["Choice of a supercell: 3 s on 16 vCPUs (AMD EPYC).", "r²SCAN single point, 11 runs: from 18 s (18 atoms, 384 k-points) to 2.2 min (54 atoms, 128 k-points) on 16 vCPUs (AMD EPYC), summing to 12 min.", "r²SCAN relaxation in a fixed cell, 12 runs (54 atoms, 3×3×3 k-mesh): from 22 s (5 steps) to 2.5 min (7 steps) on 16 vCPUs (AMD EPYC), summing to 15 min.", "Together these used 7.3 vCPU-hours.", "Its runs, timed or not, include those on the perfect crystal, but not any shared ones behind its elements' energies and its competing phases."]}}